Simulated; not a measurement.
{"formula": "U3Si2", "space_group": "P4/mbm", "property": "electron–phonon coupling and superconductivity", "method": {"name": "An attempt at harmonic phonons and their coupling to the electrons by linear response in r²SCAN, without spin–orbit coupling", "program": "dft", "known_error": "In our tests, several metals that have been made had an imaginary phonon in PBEsol, and of the 48 that didn't, three had one in r²SCAN. None of those had U or a heavier element."}, "notes": ["The run wasn't on the structure given, but on the one to which it relaxes again in r²SCAN without moments.", "The remaining notes are on the crystal's structure and ground state.", "A partly filled 5f shell has several states in r²SCAN, and a calculation can end in one that is up to 0.1 eV per atom above the lowest, with another gap and another ranking of the magnetic orders. In our tests, r²SCAN's volumes for metals with moments on uranium ran from 4% too small to 7% too large.", "DFT can miss strong correlation in the 5f bands of uranium, so the real states at the Fermi level may be quite different.", "r²SCAN can give a metal moments that are too large, or that the real one lacks, and can choose the wrong order."], "caution": "The crystal's structure or ground state is in some doubt; see the notes after the results.", "structure": {"cell": {"a": 7.422, "c": 3.973}, "sites": [["U", "2a", 0, 0, 0], ["U", "4h", 0.1814, 0.6814, 0.5], ["Si", "4g", 0.3858, 0.8858, 0]], "relaxed_in": "r²SCAN", "starting_structure": "a calculated one from the Materials Project"}, "values": {"electron_phonon_coupling_lambda": null, "superconducting_temperature_K": null}, "ground_state": {"method": "r²SCAN", "program": "dft", "energy_above_hull_meV_per_atom": 96, "magnetic_order": "antiferromagnetic"}, "notes_on_the_results": {"notes": ["No value is given. The ground state has moments, which a run in PBEsol didn't keep, and this calculation is of the crystal without them. r²SCAN treats the f electrons of U as ordinary band electrons, which is wrong where they are nearly localised.", "In r²SCAN it has an imaginary harmonic phonon, of 8.5i meV at Γ. The crystal may distort, or be held by its atoms' own motion, or the functional may be wrong. In that phonon, U has 74% of the atoms' mean square displacement and Si 26%. That displacement is 100% along c. Of the mean square motion between U and its nearest neighbours (Si), nearly all is across the bonds.", "The remaining notes are on the crystal's structure and ground state.", "The ground state's moments on uranium are the spins alone, without the orbital moments that spin–orbit coupling brings. The real moments on uranium, and their order, may be quite different, and in many such metals they vanish.", "Against the structure on which the magnetic orders were first compared, the lowest one's relaxation strains the crystal by up to 2.1% and shifts atoms by up to 0.05 Å."]}, "run_times": {"this_property": ["r²SCAN single point, 2 runs (10 atoms): 8 s (54 k-points) and 28 s (448 k-points) on 4 vCPUs (Intel Xeon).", "r²SCAN relaxation (10 atoms, 180 k-points, 7 steps): 29 s on 16 vCPUs (AMD EPYC).", "r²SCAN DFPT electron–phonon coupling with its ground state, Boltzmann resistivity and Eliashberg equations, stopped early after an imaginary phonon (10 atoms, 216 k-points, 8-point q-mesh): 4.0 min on 60 vCPUs (Intel Xeon).", "Together these used 4.2 vCPU-hours."]}}